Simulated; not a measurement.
{"formula": "CaFeTeO6", "space_group": "P-31c", "property": "relaxed structure and formation energy", "method": {"name": "r²SCAN+U (U = 2.5 eV on Fe)", "program": "dft", "known_error": "On oxides and halides with a U in our tests, it missed measured formation enthalpies by 0.03 eV per atom and volumes by 1% on average. Its competing phases and elements may have used any of our builds. Put on one zero, their energies agreed within 0.13 meV per atom in nine of ten, but about one magnetic run in fifty ended in another state."}, "notes": ["A learned potential took the relaxation's first steps, and DFT finished it. No distortion of lower symmetry was looked for, except any that an order of spins or orbitals brings, so the crystal may be unstable against one.", "The values with spin–orbit coupling rest on a further run, with no atom moved and the spins started along c. All the others leave it out.", "The hull is built from a list of measured and predicted phases of these elements, in the same method. Most of those were relaxed by a learned potential and then loosely by DFT, which in a few left the potential's cell as it was.", "The energies of the metals with a U, and of O₂, F₂ and Cl₂, each have a shift that is fitted to measured formation enthalpies.", "The formation energy is relative to fcc Ca, Fe's fitted energy, trigonal Te and O₂'s fitted energy.", "Our list of phases has no other structure of this formula, so none was compared.", "In our tests on oxides, the gap in r²SCAN with a U missed measured ones by 0.5 eV on average, and was about as often too wide as too narrow.", "r²SCAN+U can choose the wrong magnetic order, or give one to a crystal that really has none."], "caution": "Some of these results are doubtful; see the notes after them.", "structure": {"cell": {"a": 5.108, "c": 10.097}, "sites": [["Ca", "2b", 0, 0, 0], ["Fe", "2c", "1/3", "2/3", 0.25], ["Te", "2d", "2/3", "1/3", 0.25], ["O", "12i", -0.0032, 0.3707, 0.1438]], "relaxed_in": "r²SCAN+U (U = 2.5 eV on Fe)", "before_relaxation": {"source": "a calculated one from the Alexandria database", "space_group": "P-31c", "cell": {"a": 5.106, "c": 10.238}, "sites": [["Ca", "2b", 0, 0, 0], ["Fe", "2c", "1/3", "2/3", 0.25], ["Te", "2d", "2/3", "1/3", 0.25], ["O", "12i", 0.0043, 0.3775, 0.1441]]}}, "values": {"formation_energy_eV_per_atom": -1.82, "energy_above_hull_meV_per_atom": 34, "band_gap_eV": 0.46, "gap_is_direct": false, "least_direct_gap_eV": 0.58, "density_g_per_cm3": 4.65, "volume_Å3_per_atom": 12.68, "magnetic_order": "ferromagnetic", "kind_of_order_is_decided_in_this_method": false, "net_moment_μB_per_formula_unit": 4.0, "formation_energy_with_spin_orbit_eV_per_atom": -1.812, "band_gap_with_spin_orbit_eV": 0.46, "dimensions_of_bonding": 3, "is_polar": false, "nearest_neighbours_Å": {"Te–O": 1.93, "Fe–O": 1.95, "Ca–O": 2.39}, "neighbours": {"Ca": "6 O at 2.39 Å [CaO₆ octahedron, angles 87 to 93°]", "Fe": "6 O at 1.95 Å [FeO₆ octahedron, angles 80 to 95°]", "Te": "6 O at 1.93 Å [TeO₆ octahedron, angles 81 to 95°]", "O": "1 Te at 1.93 Å, 1 Fe at 1.95 Å (Te–O–Fe 99°) and 1 Ca at 2.39 Å"}, "shortest_distances_of_other_pairs_Å": {"Ca–Fe": 3.88}, "lowest_mixture_of_other_formulas": [{"formula": "Ca5Te3O14", "space_group": "Cmce", "share_of_atoms": 0.489, "formation_energy_eV_per_atom": -2.365, "structure_is_from": "the Materials Project"}, {"formula": "Fe2TeO6", "space_group": "P4_2/mnm", "share_of_atoms": 0.4, "formation_energy_eV_per_atom": -1.507, "structure_is_from": "the Materials Project"}, {"formula": "Fe2O3", "space_group": "R-3c", "share_of_atoms": 0.056, "formation_energy_eV_per_atom": -1.703, "structure_is_from": "the Materials Project"}, {"formula": "O2", "share_of_atoms": 0.056}], "energy_above_that_mixture_meV_per_atom": 34}, "notes_on_the_results": {"notes": ["Through its 6 O, Ca shares corners with 6 Fe and 6 Te. Through its 6 O, Fe shares edges with 3 Te, and corners with 6 Ca. Through its 6 O, Te shares edges with 3 Fe, and corners with 6 Ca.", "The relaxed crystal is itself among the listed phases, one from Alexandria.", "The magnetic order is undecided, since the lowest states are too close to rank with confidence.", "The gap depends on the order: in r²SCAN+U and on the same k-points, another state, with opposed spins and no net moment, has a gap that is 0.14 eV wider.", "A distortion to a lower symmetry strains the crystal by up to 2.5% and shifts atoms by up to 0.07 Å, which is averaged out in the structure that is given. Before that averaging, Fe has 6 O (2 at 1.88, 2 at 1.90 and 2 at 2.06 Å).", "Occupations of the d shells' natural orbitals, out of 1 for each spin, with U = 2.5 eV on Fe: Fe, majority 1.00 × 2, 0.99 × 2, 0.72 and minority 0.37, 0.31, 0.15, 0.13, 0.11.", "The electrons with a U may settle in several states, and this is the lowest that a search found in this cell.", "The band gap is indirect, from Γ to M. Both edges of the gap belong to the majority spin. The least direct gap within one spin lies at M."]}, "run_times": {"relaxation_and_ground_state": ["The learned potential PET-OMat, first guess at the structure, which DFT may not use (18 atoms): 9 s on 4 vCPUs (AMD EPYC).", "r²SCAN+U single point, 15 runs (18 atoms): from 10 s (48 k-points, spin-polarised) to 28 s (150 k-points, spin-polarised, light settings) on 4 vCPUs (AMD EPYC), summing to 4.1 min.", "r²SCAN+U single point, 31 runs (spin-polarised): from 11 s (18 atoms, 108 k-points, light settings) to 35 s (36 atoms, 96 k-points, light settings) on 16 vCPUs (AMD EPYC), summing to 10 min.", "r²SCAN+U search for the lowest filling of the orbitals, 4 runs (18 atoms, 12 k-points, spin-polarised, light settings): 14 to 71 s each on 4 vCPUs (AMD EPYC), summing to 2.5 min.", "r²SCAN+U relaxation, 6 runs (18 atoms, spin-polarised): from 13 s (48 k-points, 6 steps) to 47 s (192 k-points, 12 steps) on 16 vCPUs (AMD EPYC), summing to 2.7 min.", "r²SCAN+U single point (18 atoms, 150 k-points, light settings): 16 s on 4 vCPUs (AMD EPYC).", "r²SCAN+U single point with band energies, 3 runs (18 atoms, spin-polarised): from 14 s (60 k-points, bands at 15 k-points) to 38 s (192 k-points, bands at 150 k-points) on 16 vCPUs (AMD EPYC), summing to 70 s.", "r²SCAN+U+SOC single point with band energies (18 atoms, 60 k-points, bands at 15 k-points): 29 s on 16 vCPUs (AMD EPYC).", "Together these used 4.3 vCPU-hours."]}}